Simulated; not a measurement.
{"formula": "ZnFeCrO4", "space_group": "Imma", "property": "lattice thermal conductivity", "of": {"temperature_K": 300}, "method": {"name": "the phonons' Boltzmann equation with three-phonon, four-phonon and isotope scattering but none by spins, and wave-like tunnelling between branches, on forces from r²SCAN+U", "program": "The DFT code, phono3py 4.13 and FourPhonon 1.3, with our own scripts for the force constants", "known_error": "In our test of r²SCAN near 300 K on 44 crystals that are bonded in three dimensions, it lay typically 13% above single crystals' measured values and 50% above polycrystals', and one in ten was off by a factor of 2. None of those was a metal or a magnet, or held hydrogen."}, "notes": ["The conductivity is a mean over directions, for the perfect lattice as it is at 0 K, whether or not that survives to this temperature.", "The force constants were fitted to the forces in 100 randomly displaced supercells, with Born charges found by perturbation theory with PBEsol+U, on the crystal as relaxed in that, with a U of 2.8 eV on Cr and 3.5 eV on Fe.", "The forces are those of the ferrimagnetic state that was calculated, at 0 K. Heat that the spins carry is left out, and so is their scattering of phonons. That scattering would lower the lattice's part, above all where the spins are disordered. In our test at 300 K, MnF₂, MnO and MnTe, and NiO and Fe₂O₃ with a U, came out at 0.7 to 1.4 times their measured conductivities, but Cr₂O₃ at 3.4 times.", "The strongest bonds set the cubic forces' share, which says little of a loosely held atom.", "The carriers' medians are weighted by the heat that each mode carries, and that of the free path needn't be the product of the other two. These medians follow whichever modes still carry the heat, so more scattering can raise them.", "Branches are counted from the lowest at each wavevector.", "The phonons' mesh has 490 wavevectors, and a listed mode's share of the heat is that of all its equivalent wavevectors together. The modes nearest Γ also stand for the longer waves that the mesh misses, so their shares, and those of the lowest frequencies, depend on the mesh.", "Tunnelling between branches is in the conductivity, and is left out of the shares of the heat and of the medians.", "The crystal is taken as perfectly ordered, and any mixing of its elements on one kind of site, as in a solid solution, would usually lower the conductivity, and greatly if their masses differ widely.", "An element's sites are numbered in the order in which the structure lists them.", "The heat capacity and the diffusivity too are the vibrations' alone.", "Wavevectors q are in the reciprocal axes of the conventional cell.", "The remaining notes are on the crystal's structure and ground state.", "In our tests on oxides, the gap in r²SCAN with a U missed measured ones by 0.5 eV on average, and was about as often too wide as too narrow.", "r²SCAN+U can choose the wrong magnetic order, or give one to a crystal that really has none."], "values": {"conductivity_W_per_m_K": 27, "conductivity_by_axis_W_per_m_K": {"a": 26, "b": 28, "c": 26}, "isotopically_pure_conductivity_W_per_m_K": 27, "conductivity_in_100_nm_grains_W_per_m_K": 10, "conductivity_by_axis_within_one_100_nm_grain_W_per_m_K": {"a": 10, "b": 12, "c": 9.2}, "frequency_below_which_heat_is_carried_in_100_nm_grains_cm-1": {"50%": 101, "90%": 256}, "percent_of_heat_by_the_lowest_three_branches_in_100_nm_grains": 69, "lattice_thermal_diffusivity_mm2_per_s": 9.0, "isochoric_heat_capacity_MJ_per_m3_K": 2.96, "heat_carriers": {"median_free_path_nm": 200, "median_speed_km_per_s": 3.7, "median_lifetime_ps": 42, "percent_of_heat_capacity_that_carries_half_the_heat": 0.47}, "frequency_below_which_heat_is_carried_cm-1": {"50%": 66, "90%": 190}, "percent_of_heat_by_frequency_cm-1": {"0 to 50": 31, "50 to 75": 26, "75 to 100": 20, "100 to 125": 8, "125 to 150": 3, "150 to 175": 1, "175 to 200": 2, "200 to 225": 3, "225 to 250": 1, "over 250": 5}, "percent_of_heat_by_branch": {"1": 27, "2": 38, "3": 22, "4": 1, "5": 0, "6": 0, "7 to 42": 12}, "modes_that_carry_the_most_heat": [{"branch": 2, "at": "q = (1/7, 0, 0)", "equivalent_wavevectors": 2, "frequency_cm-1": 33, "speed_km_per_s": 4.0, "lifetime_ps": 320, "percent_of_heat": 4.2}, {"branch": 2, "at": "q = (0, 1/7, 0)", "equivalent_wavevectors": 2, "frequency_cm-1": 33, "speed_km_per_s": 4.1, "lifetime_ps": 260, "percent_of_heat": 3.5}, {"branch": 2, "at": "q = (0, 0, 1/5)", "equivalent_wavevectors": 2, "frequency_cm-1": 33, "speed_km_per_s": 4.0, "lifetime_ps": 260, "percent_of_heat": 3.4}, {"branch": 1, "at": "q = (0, 0, 1/5)", "equivalent_wavevectors": 2, "frequency_cm-1": 32, "speed_km_per_s": 3.9, "lifetime_ps": 280, "percent_of_heat": 3.4}, {"branch": 3, "at": "q = (0, 1/7, 0)", "equivalent_wavevectors": 2, "frequency_cm-1": 61, "speed_km_per_s": 7.4, "lifetime_ps": 74, "percent_of_heat": 3.2}, {"branch": 3, "at": "q = (1/7, 0, 0)", "equivalent_wavevectors": 2, "frequency_cm-1": 61, "speed_km_per_s": 7.3, "lifetime_ps": 72, "percent_of_heat": 3.1}, {"branch": 2, "at": "q = (1/7, 1/7, 1/5)", "equivalent_wavevectors": 8, "frequency_cm-1": 57, "speed_km_per_s": 4.0, "lifetime_ps": 80, "percent_of_heat": 3.1}, {"branch": 1, "at": "q = (1/7, 1/7, 0)", "equivalent_wavevectors": 4, "frequency_cm-1": 46, "speed_km_per_s": 3.8, "lifetime_ps": 140, "percent_of_heat": 2.9}], "heat_capacity_weighted_anharmonic_linewidth_percent_of_frequency": 1.1, "cubic_forces_at_classical_thermal_displacements_percent_of_harmonic": 16, "four_phonon_percent_of_heat_carrying_phonons_scattering": 4, "tunnelling_percent_of_conductivity": 1}, "structure": {"cell": {"a": 5.93, "b": 5.943, "c": 8.372}, "sites": [["Zn", "4e", 0, 0.25, 0.6267], ["Fe", "4c", 0.25, 0.25, 0.25], ["Cr", "4a", 0, 0, 0], ["O", "8h", 0, 0.0192, 0.2377], ["O", "8i", 0.2256, 0.25, 0.0078]], "relaxed_in": "r²SCAN+U (U = 2.5 eV on Fe and 1 eV on Cr)", "starting_structure": "a calculated one from the Materials Project"}, "ground_state": {"method": "r²SCAN+U", "program": "dft", "energy_above_hull_meV_per_atom": 0, "magnetic_order": "ferrimagnetic"}, "notes_on_the_results": {"notes": ["The conductivity would be 4% higher without four-phonon scattering, and unchanged in the relaxation-time approximation.", "Our own correction for the longest sound waves, which phono3py's mesh samples poorly, gives 19% of the conductivity.", "The grains' walls are taken to scatter every phonon. The conductivity in grains includes 0.36 W/(m K) of tunnelling, which was calculated again with the walls' scattering added to the modes' widths. The values by axis within one grain include tunnelling.", "By the fitted force constants, the lowest optical mode at Γ is 145 cm⁻¹, with 72% of its kinetic energy on Fe and 16% on Cr; and the lowest mode of the waves that double the cell, at q = (1/2, 0, 1/2), is 96 cm⁻¹, moving the atoms mostly along b, with 29% of its kinetic energy on Fe, 28% on Zn, 22% on O (11% on O1 and 11% on O2) and 21% on Cr. A mode can be low because its atoms are heavy, so these shares needn't show which atom is held most loosely.", "A separate calculation of its harmonic spectrum, by frozen waves, found no imaginary mode at its own wavevectors."]}, "run_times": {"this_property": ["Drawing of randomly displaced supercells: 2 s on 4 vCPUs (AMD EPYC).", "r²SCAN+U single point, 104 runs (spin-polarised): from 14 s (42 atoms, 12 k-points) to 55 s (70 atoms, 16 k-points) on 16 vCPUs (AMD EPYC), summing to 47 min.", "PBEsol+U single point, 2 runs (14 atoms, spin-polarised): 12 s (4×4×4 k-mesh) and 25 s (300 k-points) on 4 vCPUs (AMD EPYC).", "PBEsol+U relaxation (14 atoms, 4×4×4 k-mesh, spin-polarised, 5 steps): 22 s on 4 vCPUs (AMD EPYC).", "PBEsol+U single point with band energies (14 atoms, 300 k-points, bands at 92 k-points, spin-polarised): 14 s on 16 vCPUs (AMD EPYC).", "PBEsol+U single point with band energies, 2 runs (14 atoms, 300 k-points, spin-polarised): 22 s (bands at 17 k-points) and 23 s (bands at 11 k-points) on 4 vCPUs (AMD EPYC).", "PBEsol+U DFPT permittivity and Born charges with their ground state (14 atoms, 144 k-points, further k-points of its own for the field's response, spin-polarised): 25 s on 16 vCPUs (AMD EPYC).", "phono3py and FourPhonon, phonon Boltzmann transport with three-phonon scattering and randomly sampled four-phonon processes, after a fit of force constants to given forces (14 atoms, 490 three-phonon q-points): 4.8 min on 16 vCPUs (AMD EPYC).", "Together these used 14 vCPU-hours."]}}